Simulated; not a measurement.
{"formula": "Fe2Ir3", "space_group": "R-3m", "property": "Mössbauer parameters", "of": {"nucleus": "193Ir"}, "method": {"name": "r²SCAN", "program": "dft", "known_error": "These runs use the DFT code's usual PAW data, as the ground state did."}, "notes": ["The hyperfine field rests on the calculated magnetic order, leaves out its orbital and dipolar parts, which can be as large, and isn't given as a value. It has hardly been tested at this nucleus, and may be several times off.", "Spin–orbit coupling is left out, which can move the gradients at and beside Ir. In our tests it moved some heavy elements' by next to nothing, and Bi's in Bi₂Se₃ by over half.", "The gradients are those of the magnetic state, whose order, uneven filling of the orbitals or slight distortion can give a site a gradient or an asymmetry that the structure's symmetry forbids.", "The remaining notes are on the crystal's structure and ground state.", "r²SCAN puts the magnetic metals Cr, Fe and Co too low in energy beside many of their compounds, so one that has been made can seem unstable, most of all where that element is among its competing phases.", "r²SCAN can give a metal moments that are too large, or that the real one lacks, and can choose the wrong order."], "caution": "Some of these results are doubtful; see the notes after them.", "structure": {"cell": {"a": 2.697, "c": 32.188}, "sites": [["Fe", "6c", 0, 0, 0.3991], ["Ir", "3a", 0, 0, 0], ["Ir", "6c", 0, 0, 0.2025]], "relaxed_in": "r²SCAN", "starting_structure": "a calculated one from the Alexandria database"}, "values": {"sites": {"Ir1": {"isomer_shift_mm_per_s": 0.64, "quadrupole_splitting_mm_per_s": 0.84, "Vzz_1e21_V_per_m2": 5.46, "asymmetry": 0, "Vzz_axis": "along c", "contact_hyperfine_field_T": null}, "Ir2": {"isomer_shift_mm_per_s": 0.33, "quadrupole_splitting_mm_per_s": -0.17, "contact_hyperfine_field_T": null}}, "mean_isomer_shift_mm_per_s": 0.43}, "ground_state": {"method": "r²SCAN", "program": "dft", "energy_above_hull_meV_per_atom": 88, "magnetic_order": "antiferromagnetic"}, "notes_on_the_results": {"notes": ["The parameters are for atoms at rest. Velocities are for the γ ray of 73 keV. The splitting has the sign of eQVzz, for the ground level's tabulated quadrupole moment Q of +751 mb (Stone, IAEA, INDC(NDS)-0833, 2021). A site's number counts its element's sites in the structure's order.", "At Ir1 the calculation gives a contact hyperfine field of zero.", "At Ir2, a coarser mesh of k-points changes the quadrupole splitting by 0.05 mm/s.", "So its gradient, in 10²¹ V/m², isn't given as a value: Vzz = −1.11 along c and η = 0.", "At Ir2 the calculation gives a contact hyperfine field of size 34.5 T.", "By Löwdin's projections in the DFT code, Ir1's d orbitals hold 8.02 electrons, and dxy + dx²−y² − (dxz + dyz)/2 − dz² is −0.21, with z along the axis of Vzz; Ir2's d orbitals hold 7.96 electrons, and dxy + dx²−y² − (dxz + dyz)/2 − dz² is −0.18, with z along the axis of Vzz. These counts move charge from anions to cations, so they compare only between sites with like neighbours, and to about 0.03 electron. A positive imbalance makes Vzz more positive, but uneven p orbitals, which aren't counted, often outweigh it.", "The isomer shift is against Ir metal, from the density at the nucleus by a straight line that is fitted to the measured shifts of 7 sites. So few sites make the known error itself unsure, and five of them are complex ions, which we calculated in salts of our own choice."]}, "run_times": {"this_property": ["r²SCAN single point with electric field gradients (5 atoms, 6,534 k-points, spin-polarised): 2.5 min on 16 vCPUs (Intel Xeon).", "r²SCAN single point with electric field gradients on a coarser k-mesh as a check (5 atoms, 3,125 k-points, spin-polarised): 3.8 min on 4 vCPUs (Intel Xeon).", "r²SCAN single point (5 atoms, 1,568 k-points, spin-polarised): 1.7 min on 4 vCPUs (AMD EPYC).", "Together these used 63 vCPU-minutes."]}}